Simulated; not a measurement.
{"formula": "Sc3In", "space_group": "P6_3/mmc", "property": "the elastic constants, and the bulk, shear and Young's moduli, in a hybrid", "method": {"name": "small strains in a hybrid, starting from the crystal as relaxed in PBE0", "program": "dft", "run_in": "PBE0", "in_general": "The crystal is strained slightly along each independent direction, in the hybrid that relaxed it and its own magnetic order. Each cell's atoms are relaxed on a coarse k-mesh, and r²SCAN's change of stress on a fine one corrects for that, except in a magnetic or correlated insulator, or where a strain nearly closes r²SCAN's gap. The moduli are Hill's means at 0 K. The DFT code relaxes the crystal and each strained cell's atoms, and gives the stresses. Our own scripts combine them and fit the constants.", "caveats": ["The DFT code strained the relaxed crystal in PBE0. Its largest moment is 0.36 μB. Its stresses are corrected for a coarse k-mesh by runs of r²SCAN.", "Those differ slightly, which adds to the error of any difference between the runs, and can by itself fail a check."]}, "caution": "Some of these results are doubtful; see the notes after them.", "values": {"bulk_modulus_in_GPa": 70, "shear_modulus_in_GPa": 42, "Young's_modulus_in_GPa": 106}, "structure": {"cell": {"a": 6.389, "c": 5.237}, "sites": [["Sc", "6h", 0.8308, 0.6616, 0.25], ["In", "2c", "1/3", "2/3", 0.25]], "relaxed_in": "PBE0", "starting_structure": "a measured one from the Crystallography Open Database"}, "notes_on_the_results": {"notes": ["The DFT code strained the relaxed crystal in PBE0. Its largest moment is 0.36 μB. Its stresses are corrected for a coarse k-mesh by runs of r²SCAN. r²SCAN has next to no gap there, so that correction is rough. With unscreened exchange a metal's shear constants may be further off. HSE06 is poor for d metals. In a magnetic alloy or element, PBE0 has several states of the d orbitals, and one of lower symmetry may lie below this one. In our tests in HSE06 one did in four of eight such metals, by 0.04 to 0.21 eV per atom.", "Elastic constants in GPa (atoms relaxed under strains of about 2%, x along a and y in the plane of a and b): C₁₁ = 121, C₁₂ = 59.0, C₁₃ = 32.1, C₃₃ = 144, C₄₄ = 49.5.", "A polycrystal, by Hill's mean: bulk modulus 70.3 GPa, shear modulus 42.2 GPa, Young's modulus 106 GPa, Poisson's ratio 0.25.", "With 150 k-points on the coarse mesh in place of 80, the bulk and shear moduli are 70.1 and 46.3 GPa, and single strains' stiffnesses move by up to 23%.", "Held at the hybrid's lattice and not its own, and with its atoms relaxed, r²SCAN gives a bulk modulus of 67.5 GPa and a shear modulus of 42.9 GPa."], "on_the_method": {"caveats": ["With 150 k-points on the coarse mesh in place of 80, the bulk and shear moduli are 70.1 and 46.3 GPa, and single strains' stiffnesses move by up to 23%.", "r²SCAN has next to no gap there, so that correction is rough. With unscreened exchange a metal's shear constants may be further off. HSE06 is poor for d metals. In a magnetic alloy or element, PBE0 has several states of the d orbitals, and one of lower symmetry may lie below this one. In our tests in HSE06 one did in four of eight such metals, by 0.04 to 0.21 eV per atom."]}}, "run_times": {"this_calculation": ["r²SCAN relaxation in a fixed cell for the elastic constants, 5 runs (8 atoms, 1,573 k-points, spin-polarised): from 21 s (1 step) to 2.9 min (4 steps) on 16 vCPUs (AMD EPYC), summing to 7.1 min.", "PBE0 relaxation in a fixed cell for the elastic constants, 5 runs (8 atoms, 80 k-points, spin-polarised): from 1.8 min (3 steps) to 11 min (5 steps) on 16 vCPUs (AMD EPYC), summing to 27 min.", "r²SCAN single point for the elastic constants, 9 runs (8 atoms, spin-polarised): from 14 s (80 k-points) to 31 s (150 k-points) on 4 vCPUs (Intel Xeon), summing to 3.1 min.", "r²SCAN single point for the elastic constants, 5 runs (8 atoms, 1,573 k-points, spin-polarised): 17 s to 1.8 min each on 16 vCPUs, summing to 4.6 min.", "PBE0 single point for the elastic constants, 4 runs (8 atoms, 150 k-points, spin-polarised): 86 s to 14 min each on 16 vCPUs, summing to 25 min.", "Together these used 17 vCPU-hours."]}}